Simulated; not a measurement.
{"material": "amorphous SiO₂/largely crystalline HfO₂ with an oxide layer of 50% Ag and 50% Lu, at 10.9×10¹⁴ cations/cm²", "family": "thinner and thicker dipole layers between amorphous silica and largely crystalline hafnia", "design": {"dopant": "Lu", "codopant": "Ag", "share": 50, "cations": 12}, "added_cations_1e14_per_cm2": {"Ag": 5.44, "Lu": 5.44}, "method": "Learned potentials made this structure. NEP89 quenched the two films, and PET-MAD relaxed them, and then, with every mass set to 25 u, melted the middle of the stack at 5000 K, held it at 3200 K for 4.5 ps, cooled it to 1400 K in 9 ps and then to 100 K, and relaxed it. r²SCAN at 500 eV (PAW, Γ point, dipole correction) then relaxed it for up to 12 steps, towards 0.12 eV/Å. Atoms tagged 0 stayed where the potentials put them, and those tagged 2 moved as one body. The undoped stacks' and crystalline oxides' values were calculated beforehand in the DFT code, with the same PAW files. A threshold shift is the vacuum step of a blank, which is the same stack with a layer of HfO₂, less this stack's. The blank's layer has as many cations as this one. What HSE06 adds to the blank is taken from a blank with eight. No cell was tested for whether bonds still join the silica to the hafnia.", "check_against_measurements": "At this dose the method failed its check. With La, Al and Y, mean shifts from the blank were 0.37 V off, where predicting no shift gives 0.29, though the three came out in the measured order. From the stack with no layer, which wasn't the check's zero, they were 0.20 V off. The measured values were interpolated or scaled from other doses, and the other elements and quantities are unchecked at this one. No measured shift was compared for Ag. No measured shift was compared for Lu.", "limits": "There is no silicon channel, gate metal or fixed charge, and the layer was put at the interface by hand. The potentials have no explicit long-range electrostatics. PET-MAD's energies favour large dipoles more than r²SCAN's do, so it probably exaggerates differences between layers. The slab's free faces can set its gap. The melt's height is fixed by an assumed volume for each oxide, which the added thickness mostly repeats.", "note": "This is one small glass. Its step scatters from glass to glass by 0.6 to 1.2 V, depending on the layer, so only the mean of many is a prediction. A state's shares are as the DFT code divides it among the atoms, and another division would give other shares.", "zero_of_the_shifts": "The blank only adds HfO₂ to HfO₂, which should shift nothing, yet its vacuum step lies 0.41 ± 0.05 V from that of the stack with no layer, for an unknown cause. So the zero of these shifts is unsure by about that much, and those from the blank were mostly more negative than the measured ones.", "threshold_shift_of_all_cells_V": {"mean": -1.001, "standard_error": 0.092, "cells": 122, "mean_from_the_stack_with_no_layer": -0.573}, "r2SCAN": {"vacuum_step_hafnia_less_silica_eV": 0.137, "slab_gap_eV": 2.722, "highest_filled_state_shares": {"O": 0.55, "Si": 0.01, "Hf": 0.02, "Ag": 0.4, "Lu": 0.02}, "lowest_empty_state_shares": {"O": 0.5, "Si": 0.07, "Hf": 0.02, "Ag": 0.37, "Lu": 0.03}, "threshold_shift_V": -2.388, "largest_force_left_eV_per_angstrom": 0.091, "dopants": {"Ag": {"effective_coordination_number": 3.96, "oxygen_bond_angstrom": 2.366, "share_of_its_oxygens_on_Si": 0.6, "share_of_its_oxygens_on_Hf": 0.45}, "Lu": {"effective_coordination_number": 5.15, "oxygen_bond_angstrom": 2.221, "share_of_its_oxygens_on_Si": 0.2, "share_of_its_oxygens_on_Hf": 0.8}}, "Si_O_Si_bridges": 44, "oxygens_on_one_Si": 8, "O_O_bonds": 0}, "structure_from_the_learned_potentials": {"cell_angstrom": [10.5, 10.5, 30.0], "elements": "O O O O O Si Si Si Si O Si Si O O O O O O O O Si Si O O Si Si O O O O Si O O Si Si O O Si O O Si Si Si Si O Si O O O O O O Si Si O O O Si O O O O O Si O O O O O Si O O Hf O Hf Hf Hf Hf O O O O O O O O O O O Hf O O O O O O O O O O O O O O Hf Hf Hf O O O O O Hf Hf Hf O O O O O Hf Hf Hf Hf Hf Hf O Hf O Hf Hf O O O O O Hf Hf O O Hf O O O Ag O Ag O O O O O Ag O O O Ag Ag Lu Ag O Lu Lu O Lu O Lu Lu", "tags": "011010011110010011100101011000111100001111111011100001110000000000111001221111211121211221222121121212211212212121211212122122221122111121222112111111111111111111111111", "positions_angstrom": [[1.5, 6.109, 8.716], [0.117, 0.731, 11.797], [2.155, 7.542, 11.896], [9.453, 1.032, 5.389], [10.27, 7.454, 12.98], [4.208, 8.184, 6.394], [9.647, 2.476, 6.184], [8.44, 3.127, 15.326], [0.592, 7.026, 11.704], [3.758, 9.32, 10.692], [7.207, 4.352, 9.756], [3.072, 6.487, 8.583], [7.533, 4.379, 8.086], [9.83, 3.782, 14.716], [8.498, 3.562, 5.771], [2.8, 2.696, 7.708], [2.24, 1.434, 10.075], [0.318, 3.02, 10.542], [4.952, 7.401, 12.031], [9.347, 2.106, 7.747], [7.524, 4.675, 6.499], [10.032, 4.399, 10.576], [7.769, 8.031, 7.828], [4.821, 3.658, 15.015], [6.704, 9.218, 7.858], [0.044, 6.6, 8.954], [7.482, 6.959, 12.559], [3.265, 4.152, 5.624], [8.193, 6.123, 6.115], [9.105, 8.671, 5.588], [1.204, 1.876, 11.315], [5.68, 2.518, 12.738], [9.091, 0.458, 9.844], [6.489, 1.963, 11.439], [9.963, 10.041, 5.901], [0.976, 9.902, 5.381], [5.645, 8.907, 6.673], [2.952, 1.328, 8.573], [5.74, 0.57, 11.086], [1.747, 2.296, 12.765], [6.152, 6.281, 11.948], [3.625, 7.772, 11.196], [9.064, 0.478, 11.447], [5.815, 3.779, 13.802], [9.806, 5.201, 9.171], [2.338, 2.895, 6.152], [8.022, 1.661, 11.87], [3.669, 6.666, 10.037], [6.449, 5.699, 10.38], [3.351, 7.867, 7.748], [0.69, 3.065, 6.02], [9.98, 10.101, 7.523], [4.397, 5.188, 6.262], [4.934, 10.216, 9.997], [5.935, 9.127, 9.293], [5.629, 5.073, 12.865], [5.934, 4.643, 6.059], [2.359, 10.478, 5.996], [3.961, 5.355, 7.831], [3.424, 9.337, 5.574], [2.252, 0.192, 7.628], [2.692, 1.472, 5.402], [4.458, 0.77, 8.837], [8.807, 7.499, 6.721], [10.143, 7.243, 7.584], [4.354, 6.725, 5.647], [10.492, 7.591, 10.254], [8.45, 4.189, 10.842], [6.374, 2.995, 10.158], [9.003, 0.622, 8.304], [7.481, 0.161, 7.875], [8.423, 7.713, 15.641], [4.06, 5.023, 24.19], [5.21, 3.272, 24.615], [8.003, 8.584, 20.479], [5.64, 0.092, 19.128], [8.365, 8.608, 13.762], [8.403, 1.292, 20.551], [10.46, 3.281, 24.619], [7.379, 3.329, 20.692], [2.079, 8.925, 16.141], [9.297, 10.055, 20.411], [2.768, 3.279, 24.566], [6.799, 9.477, 14.456], [5.53, 5.023, 22.801], [4.87, 1.944, 19.625], [8.637, 9.901, 17.217], [5.529, 8.524, 22.798], [10.456, 10.28, 24.614], [8.299, 5.231, 20.526], [8.014, 10.279, 24.564], [8.056, 8.528, 22.607], [5.531, 1.526, 22.796], [3.988, 7.239, 19.523], [2.765, 10.276, 24.561], [0.212, 2.899, 17.035], [1.689, 8.286, 18.767], [2.809, 1.531, 22.606], [0.002, 7.098, 17.288], [2.807, 8.53, 22.602], [2.296, 1.764, 18.618], [5.207, 10.275, 24.611], [5.204, 6.773, 24.613], [1.674, 2.981, 20.854], [5.659, 6.618, 18.77], [1.395, 10.281, 23.088], [9.197, 1.37, 17.414], [8.058, 5.027, 22.609], [10.456, 6.777, 24.615], [9.977, 9.564, 14.535], [8.013, 6.782, 24.564], [6.825, 6.745, 20.929], [6.648, 3.275, 23.089], [2.967, 1.411, 20.488], [1.398, 3.282, 23.09], [7.305, 5.281, 18.79], [1.454, 6.917, 20.974], [8.06, 1.53, 22.608], [9.793, 2.006, 19.306], [8.017, 3.279, 24.566], [2.675, 8.511, 20.481], [4.057, 8.524, 24.187], [9.308, 8.528, 24.192], [0.557, 6.529, 19.185], [6.644, 6.775, 23.09], [9.311, 5.027, 24.193], [2.763, 6.78, 24.557], [4.063, 1.525, 24.19], [4.853, 4.75, 18.056], [0.889, 3.302, 18.955], [6.646, 10.276, 23.089], [0.279, 8.53, 22.802], [3.988, 10.043, 20.037], [8.897, 1.568, 15.307], [6.67, 8.612, 18.909], [1.806, 5.063, 18.362], [9.311, 1.53, 24.193], [10.266, 8.971, 16.367], [0.281, 1.534, 22.802], [2.808, 5.025, 22.604], [1.393, 6.779, 23.086], [9.248, 7.095, 20.01], [7.918, 3.229, 16.882], [0.279, 5.029, 22.8], [8.318, 5.925, 16.878], [7.348, 3.739, 14.308], [7.99, 7.988, 10.374], [7.376, 1.279, 18.729], [4.951, 10.386, 17.271], [2.614, 2.033, 15.751], [5.22, 7.396, 17.001], [2.674, 5.826, 15.787], [0.414, 5.277, 15.99], [1.718, 10.329, 20.992], [0.407, 5.394, 11.537], [10.068, 4.716, 19.742], [3.694, 1.712, 13.706], [9.054, 5.59, 13.683], [3.435, 4.07, 16.543], [1.622, 7.428, 14.432], [6.79, 10.367, 20.96], [0.617, 1.943, 14.937], [2.695, 0.357, 17.011], [0.456, 0.404, 16.763], [6.366, 3.316, 18.641], [8.523, 9.581, 11.952], [3.011, 7.346, 17.212], [6.689, 8.985, 16.456]]}, "structure_after_r2SCAN": {"cell_angstrom": [10.5, 10.5, 30.0], "elements": "O O O O O Si Si Si Si O Si Si O O O O O O O O Si Si O O Si Si O O O O Si O O Si Si O O Si O O Si Si Si Si O Si O O O O O O Si Si O O O Si O O O O O Si O O O O O Si O O Hf O Hf Hf Hf Hf O O O O O O O O O O O Hf O O O O O O O O O O O O O O Hf Hf Hf O O O O O Hf Hf Hf O O O O O Hf Hf Hf Hf Hf Hf O Hf O Hf Hf O O O O O Hf Hf O O Hf O O O Ag O Ag O O O O O Ag O O O Ag Ag Lu Ag O Lu Lu O Lu O Lu Lu", "tags": "011010011110010011100101011000111100001111111011100001110000000000111001221111211121211221222121121212211212212121211212122122221122111121222112111111111111111111111111", "positions_angstrom": [[1.5, 6.109, 8.716], [0.168, 0.84, 11.83], [2.25, 7.498, 11.88], [9.453, 1.032, 5.389], [10.405, 7.42, 12.996], [4.208, 8.184, 6.394], [9.647, 2.476, 6.184], [8.684, 3.008, 15.2], [0.682, 7.016, 11.695], [3.809, 9.3, 10.711], [7.255, 4.325, 9.76], [3.072, 6.487, 8.583], [7.533, 4.379, 8.086], [10.059, 3.642, 14.546], [8.498, 3.562, 5.771], [2.8, 2.696, 7.708], [2.26, 1.412, 10.058], [0.421, 3.066, 10.507], [5.049, 7.358, 12.011], [9.347, 2.106, 7.747], [7.524, 4.675, 6.499], [10.076, 4.408, 10.572], [7.769, 8.031, 7.828], [5.071, 3.588, 15.061], [6.704, 9.218, 7.858], [0.056, 6.634, 8.972], [7.634, 6.986, 12.48], [3.265, 4.152, 5.624], [8.193, 6.123, 6.115], [9.105, 8.671, 5.588], [1.291, 1.926, 11.309], [5.726, 2.547, 12.685], [9.162, 0.51, 9.835], [6.534, 1.952, 11.416], [9.963, 10.041, 5.901], [0.976, 9.902, 5.381], [5.645, 8.907, 6.673], [2.952, 1.328, 8.573], [5.767, 0.564, 11.076], [1.956, 2.311, 12.705], [6.288, 6.271, 11.969], [3.718, 7.739, 11.195], [9.145, 0.509, 11.44], [5.998, 3.738, 13.808], [9.792, 5.252, 9.195], [2.338, 2.895, 6.152], [8.051, 1.63, 11.867], [3.726, 6.662, 10.009], [6.516, 5.662, 10.397], [3.351, 7.867, 7.748], [0.69, 3.065, 6.02], [9.98, 10.101, 7.523], [4.397, 5.188, 6.262], [4.948, 10.217, 9.995], [5.939, 9.124, 9.285], [5.825, 5.089, 12.944], [5.934, 4.643, 6.059], [2.359, 10.478, 5.996], [3.961, 5.355, 7.831], [3.424, 9.337, 5.574], [2.252, 0.192, 7.628], [2.692, 1.472, 5.402], [4.458, 0.77, 8.837], [8.807, 7.499, 6.721], [10.143, 7.243, 7.584], [4.354, 6.725, 5.647], [10.567, 7.626, 10.265], [8.507, 4.121, 10.831], [6.434, 2.95, 10.112], [9.003, 0.622, 8.304], [7.481, 0.161, 7.875], [8.714, 7.63, 15.514], [4.434, 4.933, 24.044], [5.584, 3.182, 24.469], [8.358, 8.486, 20.334], [5.949, -0.025, 19.04], [8.617, 8.628, 13.714], [8.723, 1.191, 20.414], [10.834, 3.192, 24.473], [7.702, 3.234, 20.562], [2.359, 8.836, 15.968], [9.629, 9.967, 20.256], [3.142, 3.19, 24.42], [7.072, 9.509, 14.441], [5.905, 4.934, 22.655], [5.197, 1.843, 19.476], [8.968, 9.778, 17.123], [5.904, 8.435, 22.653], [10.831, 10.191, 24.468], [8.634, 5.141, 20.383], [8.389, 10.19, 24.418], [8.431, 8.439, 22.461], [5.905, 1.437, 22.65], [4.304, 7.225, 19.299], [3.14, 10.187, 24.416], [0.522, 2.81, 16.891], [2.002, 8.24, 18.609], [3.184, 1.442, 22.461], [0.354, 6.982, 17.144], [3.182, 8.441, 22.456], [2.643, 1.697, 18.477], [5.582, 10.186, 24.466], [5.579, 6.684, 24.468], [2.017, 2.897, 20.722], [5.979, 6.508, 18.643], [1.77, 10.192, 22.943], [9.49, 1.246, 17.294], [8.433, 4.938, 22.463], [10.83, 6.688, 24.469], [10.254, 9.568, 14.445], [8.388, 6.692, 24.419], [7.172, 6.66, 20.783], [7.023, 3.186, 22.943], [3.314, 1.327, 20.362], [1.773, 3.192, 22.945], [7.638, 5.181, 18.652], [1.819, 6.826, 20.814], [8.434, 1.441, 22.462], [10.101, 1.916, 19.169], [8.392, 3.189, 24.42], [2.986, 8.45, 20.329], [4.432, 8.435, 24.041], [9.682, 8.439, 24.046], [0.902, 6.427, 19.047], [7.019, 6.686, 22.944], [9.686, 4.938, 24.047], [3.138, 6.691, 24.412], [4.438, 1.436, 24.044], [5.147, 4.649, 17.997], [1.19, 3.188, 18.856], [7.021, 10.187, 22.943], [0.654, 8.441, 22.656], [4.387, 9.958, 20.091], [9.149, 1.448, 15.215], [6.998, 8.513, 18.775], [2.136, 4.924, 18.232], [9.686, 1.441, 24.048], [10.608, 8.879, 16.241], [0.656, 1.444, 22.657], [3.183, 4.936, 22.459], [1.768, 6.69, 22.94], [9.598, 6.996, 19.862], [8.188, 3.141, 16.756], [0.654, 4.94, 22.654], [8.558, 5.841, 16.728], [7.566, 3.583, 14.183], [8.035, 8.022, 10.365], [7.683, 1.165, 18.583], [5.191, 10.188, 17.214], [2.893, 1.898, 15.616], [5.588, 7.235, 16.842], [2.997, 5.72, 15.722], [0.642, 5.086, 15.937], [2.041, 10.257, 20.828], [0.465, 5.399, 11.514], [10.4, 4.625, 19.61], [3.907, 1.484, 13.664], [9.197, 5.602, 13.832], [3.639, 3.96, 16.58], [1.835, 7.104, 14.382], [7.145, 10.268, 20.819], [0.874, 1.837, 14.822], [2.978, 0.249, 16.89], [0.761, 0.306, 16.674], [6.686, 3.213, 18.524], [8.69, 9.567, 11.887], [3.37, 7.307, 17.06], [6.98, 8.884, 16.406]]}, "run_times": ["melt and quench of 2 cells with the learned potential PET-MAD, 64 runs (168 atoms): 2,308 to 5,326 s each on 4 vCPUs (AMD EPYC, Intel Xeon).", "r²SCAN relaxation, 125 runs (168 atoms): 147 to 1,434 s each on 16 vCPUs (AMD EPYC, Intel Xeon).", "HSE06 single point, 4 runs (168 atoms): 546 to 1,213 s each on 16 vCPUs (AMD EPYC, Intel Xeon)."]}